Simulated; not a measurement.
{"formula": "Sr3Si2As4", "space_group": "C2/c", "property": "Bader charges", "method": {"name": "r²SCAN+rVV10, with Bader's analysis of the density", "program": "our DFT code", "known_error": "In our tests on over 100 crystals, our DFT code's and VASP's mean charges of an element differed by 0.01 e in the median, and by about 0.3 e at most, in perchlorates, where our DFT code's match a calculation with all the electrons."}, "notes": ["Sites are numbered by element in the order of the structure's list, and are given only where an element's atoms differ by 0.05 e or more.", "A Bader charge is not an oxidation state: in a salt it's usually smaller, and in an alloy it also counts how the atoms share the space.", "Our own script averages the atoms' charges, and gives any maximum of the density on a bond between two like atoms of a non-metal or metalloid to those atoms.", "The remaining notes are on the crystal's structure and ground state.", "The gap in r²SCAN+rVV10 is typically 20 to 30% too narrow, by our tests."], "structure": {"cell": {"a": 9.197, "b": 16.824, "c": 7.373, "beta": 122.49}, "sites": [["Sr", "4e", 0, 0.0582, 0.25], ["Sr", "4e", 0, 0.5655, 0.25], ["Sr", "4e", 0, 0.8136, 0.25], ["Si", "8f", 0.1514, 0.3209, 0.3441], ["As", "8f", 0.245, 0.4334, 0.2523], ["As", "8f", 0.2467, 0.1968, 0.2816]], "relaxed_in": "r²SCAN+rVV10", "starting_structure": "a measured one from the Crystallography Open Database"}, "values": {"mean_charges_e": {"Sr": 1.45, "Si": 0.92, "As": -1.55}, "charges_of_unlike_sites_e": {"As1": -1.66, "As2": -1.43}, "mean_basin_volumes_Å3": {"Sr": 20.2, "Si": 14.9, "As": 37.6}}, "ground_state": {"method": "r²SCAN+rVV10", "program": "our DFT code", "energy_above_hull_meV_per_atom": 0, "magnetic_order": "none"}, "run_times": {"this_property": ["Our DFT code, r²SCAN+rVV10 single point with Bader charges (18 atoms, 90 k-points): 19 s on 16 vCPUs (AMD EPYC)."]}}